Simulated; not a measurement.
{"title": "The residual resistivity of MoSi2 (C11b) with H between the sites, 3.2 for each 100 of all its sites: a null result", "composition, at.%": {"Mo": 32.3, "Si": 64.6, "H": 3.1}, "the perfect crystal": "MoSi2 (C11b), I4/mmm (139)", "series": ["The residual resistivity of MoSi2 (C11b) with H between the sites", "The residual resistivity of MoSi2 (C11b) with defects, about 3 for each 100 of all the crystal's sites", "The residual resistivity of conductors with H between the sites, about 3 for each 100 of all the crystal's sites"], "method": "The Kubo–Greenwood formula, summed by our own script on the levels and velocities of plane-wave PAW DFT in VASP 6.6.1, in r²SCAN, PBEsol and LDA, all on structures that PBEsol relaxed at 400 eV on 2×2×2 k-points. Each method has one self-consistent run on each cell, on 8 other inequivalent k-points, at 400 eV, with a Gaussian smearing of 0.1 eV and the PBE PAW datasets H, Si and Mo. The runs have no spin, and no moments were tried. A periodic cell conducts perfectly by itself, so each one's conductivity, as a mean over directions, was summed with an added scattering rate η of 0.1 to 0.5 eV (a Lorentzian's half width), and fitted to 1/(ρ + aη) + cη. The result is the cells' mean ρ, and the extrapolation is our own. The atoms are at rest, so it leaves out phonons, as well as grain boundaries, surfaces, spin–orbit coupling and localisation beyond the cell.", "structures found by": "Three supercells of different shapes each had 63 Mo and 126 Si sites. In each, 6 H atoms were put at random, but at least 2.1 Å apart, on images of one place. That place is the lowest that the learned potential PET-MAD found for a lone one, by relaxing it from 8 holes and points between neighbours. Each cell was shaken and relaxed on PET-MAD, and PBEsol then relaxed its atoms and its cell. The disorder is frozen in, and wasn't annealed. We didn't calculate whether the crystal would hold so much, or would hold it in this form, so a real film may instead have other defects, clusters or a second phase.", "our tests": "We compared about 680 of our results with about 3 defects for each 100 sites, in PBEsol, with the dilute limit by another method and program, which they needn't match exactly. In hosts with ample carriers, about 530 defects with no spin gave a median of 0.99 times that limit, with four fifths between 0.78 and 1.22 times, and all between 0.3 and 2.5. Another 70 weak scatterers, whose limit is under 5 µΩ·cm, gave 0.8 to 2.3 times, and 34 that were run with spin 0.2 to 1.9. In semimetals and other hosts with few carriers, 46 gave 0.1 to 3.3 times. That leaves out the cases that we call unresolved and ten whose guests lay in another place, and no larger amount was compared. The functionals share these errors, so their spread is no bound on them.", "lab check": "This method narrowly passed its lab check on crystals. r²SCAN (or PBEsol, for three with moments) was off by a factor of 1.32 on average, where our limit for passing is 1.35, against the measured residual resistivities of 21 crystals with 2 to 26% of vacancies or solutes. It gave 0.6 to 1.3 times the measured value, but 3.5 times for one nitride whose perfect crystal is unstable. It put in the right order all ten pairs that differ only in amount, and whose measured values differ by over 20%. None had interstitials or exchanged atoms, and none was of NiAl, TiN, Ru, Mo, Rh or Ir.", "results": {"r²SCAN": {"the residual resistivity, in µΩ·cm": null, "what the fit gave, which isn't to be taken as the resistivity, µΩ·cm": 6.2, "the same for the perfect crystal, which should give zero, µΩ·cm": 3.7, "states at the Fermi level, per eV and atom": 0.08, "the perfect crystal's states there": 0.068}, "PBEsol": {"the residual resistivity, in µΩ·cm": null, "what the fit gave, which isn't to be taken as the resistivity, µΩ·cm": 6.4, "the same for the perfect crystal, which should give zero, µΩ·cm": 3.2, "states at the Fermi level, per eV and atom": 0.12, "the perfect crystal's states there": 0.081}, "LDA": {"the residual resistivity, in µΩ·cm": null, "what the fit gave, which isn't to be taken as the resistivity, µΩ·cm": 6.3, "the same for the perfect crystal, which should give zero, µΩ·cm": 3.1, "states at the Fermi level, per eV and atom": 0.13, "the perfect crystal's states there": 0.082}}, "each element's rough share of the states at the Fermi level within the atoms' spheres, in r²SCAN, %": {"Mo": 81, "Si": 19, "H": 0}, "the relaxed cells, in PBEsol": {"density, g/cm³": 6.3, "the perfect crystal's density, g/cm³": 6.35, "swelling over the perfect crystal with as many sites, % by volume (unsure by 0.5 points or more)": 0.7, "a guest's mean number of host atoms within 1.25 times its distance from the second nearest": {"Si": 2.0, "Mo": 2.0}, "the largest principal strain of any cell against the perfect crystal, at equal volumes, % (unsure by up to 2 points)": 0.2, "rms move of the atoms from their sites, Å": 0.04, "shortest and typical distance from an atom of the first element to the nearest of the second, Å": {"H–H": [2.24, 4.87], "H–Mo": [1.84, 1.84], "H–Si": [1.78, 1.8], "Mo–Mo": [3.18, 3.2], "Mo–Si": [2.47, 2.58], "Si–Si": [2.47, 2.57]}}, "the first cell": {"vectors, Å": [[-11.207, 4.803, 3.913], [6.404, 9.608, 7.822], [1.603, 8.006, -11.735]], "atoms, Å": [["H", -6.4, 4.83, 3.0], ["H", -3.2, 4.8, -3.01], ["H", -1.6, 12.81, -3.01], ["H", -9.61, 4.8, 3.0], ["H", -6.4, 11.21, -3.0], ["H", 3.21, 17.58, -3.01], ["Si", 1.6, 8.01, -9.11], ["Si", 1.6, 8.01, -6.53], ["Si", -1.57, 11.23, -9.1], ["Si", -1.6, 11.2, -6.53], ["Si", -1.57, 4.82, -1.28], ["Si", -1.6, 4.82, 1.29], ["Si", 0.0, 6.41, -5.21], ["Si", 0.0, 6.42, -2.62], ["Si", 1.6, 11.22, -9.11], ["Si", 1.6, 11.22, -6.54], ["Si", 1.6, 4.83, -1.29], ["Si", 1.6, 4.82, 1.29], ["Si", -6.41, 12.83, -5.21], ["Si", -6.42, 12.96, -2.58], ["Si", -6.4, 6.57, 2.58], ["Si", -6.4, 6.43, 5.22], ["Si", -4.8, 8.01, -1.27], ["Si", -4.77, 8.03, 1.28], ["Si", -3.2, 9.6, -5.21], ["Si", -3.2, 9.61, -2.62], ["Si", -3.21, 12.82, -5.22], ["Si", -3.35, 12.81, -2.58], ["Si", -3.19, 6.42, 2.62], ["Si", -3.2, 6.42, 5.2], ["Si", -1.57, 8.03, -1.28], ["Si", -1.6, 8.01, 1.29], ["Si", 0.01, 9.61, -5.2], ["Si", 0.01, 9.61, -2.62], ["Si", 0.01, 12.81, -5.22], ["Si", 0.14, 12.81, -2.58], ["Si", 0.0, 6.41, 2.62], ["Si", 0.0, 6.41, 5.2], ["Si", 1.61, 8.01, -1.29], ["Si", 1.61, 8.01, 1.29], ["Si", 3.18, 9.63, -5.19], ["Si", 3.21, 9.6, -2.62], ["Si", 3.2, 12.81, -5.2], ["Si", 3.21, 12.8, -2.62], ["Si", 3.2, 6.41, 2.62], ["Si", 3.2, 6.4, 5.2], ["Si", -8.03, 11.21, -1.27], ["Si", -8.01, 11.22, 1.29], ["Si", -6.41, 16.03, -5.2], ["Si", -6.41, 16.03, -2.62], ["Si", -6.4, 9.63, 2.62], ["Si", -6.4, 9.62, 5.2], ["Si", -4.8, 11.19, -1.26], ["Si", -4.8, 11.22, 1.3], ["Si", -4.8, 8.02, 6.53], ["Si", -3.2, 16.02, -2.62], ["Si", -3.2, 9.62, 2.62], ["Si", -3.2, 9.61, 5.2], ["Si", -1.59, 11.19, -1.27], ["Si", -1.6, 11.21, 1.29], ["Si", 0.0, 16.01, -5.21], ["Si", 0.0, 16.01, -2.62], ["Si", 0.0, 9.6, 2.62], ["Si", 0.0, 9.6, 5.19], ["Si", 1.62, 11.18, -1.28], ["Si", 1.6, 11.21, 1.29], ["Si", 3.21, 15.99, -5.22], ["Si", 3.21, 15.85, -2.58], ["Si", 3.2, 9.6, 2.62], ["Si", 3.2, 9.59, 5.19], ["Si", 4.81, 11.2, -1.29], ["Si", 4.81, 11.2, 1.29], ["Si", 6.41, 16.0, -5.21], ["Si", 6.41, 16.0, -2.62], ["Si", -6.4, 12.81, 2.62], ["Si", -6.4, 12.81, 5.2], ["Si", -4.8, 14.45, -1.26], ["Si", -4.8, 14.41, 1.3], ["Si", -4.8, 17.61, -1.29], ["Si", -4.8, 17.6, 1.29], ["Si", -4.8, 11.21, 6.53], ["Si", -4.83, 11.19, 9.1], ["Si", -3.2, 12.81, 2.62], ["Si", -3.2, 12.81, 5.2], ["Si", -1.6, 14.43, -1.27], ["Si", -1.6, 14.41, 1.29], ["Si", -1.61, 17.6, -1.29], ["Si", -1.61, 17.6, 1.3], ["Si", -1.61, 11.21, 6.52], ["Si", -1.61, 11.17, 9.09], ["Si", 0.0, 12.81, 2.62], ["Si", -0.01, 12.81, 5.2], ["Si", 1.59, 14.41, -1.26], ["Si", 1.6, 14.41, 1.29], ["Si", 1.59, 17.6, -1.28], ["Si", 1.61, 17.6, 1.29], ["Si", 1.58, 11.2, 6.52], ["Si", 1.64, 11.33, 9.13], ["Si", 3.2, 12.79, 2.6], ["Si", 3.2, 12.66, 5.23], ["Si", 4.84, 14.39, -1.28], ["Si", 4.81, 14.41, 1.29], ["Si", 4.83, 17.61, -1.28], ["Si", -1.59, 8.0, -6.54], ["Si", 4.83, 11.2, 6.54], ["Si", -1.6, 1.61, 1.29], ["Si", 6.41, 12.8, 2.61], ["Si", -0.02, 3.22, -2.64], ["Si", -4.8, 14.4, 6.53], ["Si", -4.83, 14.4, 9.09], ["Si", -3.21, 16.0, 2.62], ["Si", -3.21, 16.0, 5.2], ["Si", -1.61, 20.66, -1.33], ["Si", -8.01, 11.19, -6.51], ["Si", -1.61, 14.41, 6.53], ["Si", -8.01, 4.81, 1.26], ["Si", 0.0, 16.01, 2.62], ["Si", -0.01, 16.0, 5.2], ["Si", -4.83, 11.08, -9.14], ["Si", -4.8, 11.19, -6.52], ["Si", -4.82, 4.81, -1.28], ["Si", -4.77, 4.82, 1.28], ["Si", -3.2, 6.41, -5.22], ["Si", -3.19, 6.55, -2.59], ["Si", -3.21, 19.2, 2.63], ["Si", -9.61, 9.6, -2.62], ["Si", -9.61, 6.55, 2.59], ["Si", -9.61, 6.43, 5.22], ["Si", -8.04, 7.99, -1.28], ["Si", -8.01, 8.04, 1.27], ["Si", -6.41, 9.59, -5.21], ["Si", -6.41, 9.46, -2.58], ["Mo", 8.0, 17.61, -3.91], ["Mo", -3.19, 3.2, -0.01], ["Mo", -1.6, 4.81, -3.92], ["Mo", 0.01, 6.4, -7.82], ["Mo", 0.0, 3.21, 0.0], ["Mo", 1.59, 4.81, -3.91], ["Mo", -6.4, 12.81, -7.81], ["Mo", -6.41, 6.41, 0.01], ["Mo", -4.8, 8.01, -3.91], ["Mo", -3.2, 9.61, -7.83], ["Mo", -4.8, 4.81, 3.91], ["Mo", -3.2, 6.41, -0.01], ["Mo", -1.6, 8.01, -3.92], ["Mo", 0.0, 9.61, -7.82], ["Mo", -1.61, 4.81, 3.91], ["Mo", 0.0, 6.41, 0.0], ["Mo", 1.6, 8.01, -3.91], ["Mo", 3.2, 9.61, -7.83], ["Mo", 1.6, 4.81, 3.91], ["Mo", -8.0, 11.21, 3.91], ["Mo", -8.01, 11.21, -3.91], ["Mo", -8.01, 8.01, 3.91], ["Mo", -6.41, 9.61, -0.01], ["Mo", -4.8, 11.2, -3.92], ["Mo", -4.8, 8.01, 3.91], ["Mo", -3.2, 9.61, 0.0], ["Mo", -1.6, 11.2, -3.92], ["Mo", -1.6, 8.01, 3.91], ["Mo", 0.0, 9.61, 0.0], ["Mo", 1.6, 11.21, -3.91], ["Mo", 1.6, 8.01, 3.91], ["Mo", 3.21, 9.6, 0.0], ["Mo", 4.8, 11.21, -3.91], ["Mo", -6.4, 12.8, 7.82], ["Mo", -6.4, 12.81, -0.01], ["Mo", -4.8, 14.41, -3.91], ["Mo", -4.8, 17.61, -3.91], ["Mo", -4.8, 11.21, 3.91], ["Mo", -3.2, 12.81, -0.01], ["Mo", -1.6, 14.42, -3.92], ["Mo", -1.6, 17.61, -3.91], ["Mo", -1.6, 11.21, 3.91], ["Mo", 0.0, 12.81, -0.01], ["Mo", 1.6, 14.41, -3.91], ["Mo", 1.6, 17.6, -3.92], ["Mo", 1.6, 11.21, 3.91], ["Mo", 3.21, 12.81, 0.0], ["Mo", 4.81, 14.41, -3.91], ["Mo", 3.22, 9.6, 7.82], ["Mo", 4.8, 11.21, 3.91], ["Mo", -4.8, 17.61, 3.91], ["Mo", -4.8, 14.41, 3.91], ["Mo", -3.2, 16.01, 0.0], ["Mo", -3.2, 12.8, 7.83], ["Mo", -1.6, 14.41, 3.91], ["Mo", 0.0, 16.01, 0.0], ["Mo", 0.0, 12.8, 7.83], ["Mo", 1.6, 14.41, 3.91], ["Mo", 3.21, 16.01, -0.01], ["Mo", -3.2, 19.21, 0.0], ["Mo", -3.21, 16.01, 7.83], ["Mo", -1.6, 17.61, 3.91], ["Mo", 0.0, 19.21, 0.0]]}, "notes_on_the_results": {"doubts": ["This method couldn't resolve the resistivity, so none is given. The perfect crystal should give zero, but on average over the functionals it gives over half as much as these cells, as the fit can take low transitions between a crystal's own bands for scattering."]}, "run_times": ["relaxations with the learned potential PET-MAD, and not DFT, 5 runs (55 to 195 atoms): 26 to 216 s each on 4 vCPUs (AMD EPYC, Intel Xeon).", "PBEsol relaxation, in VASP, 4 runs (189 to 195 atoms): 218 to 1,994 s each on 32 vCPUs (AMD EPYC).", "r²SCAN single point with optical matrix elements, in VASP, 6 runs (189 to 195 atoms): 730 to 2,651 s each on 32 vCPUs (AMD EPYC, Intel Xeon).", "PBEsol single point with optical matrix elements, in VASP, 6 runs (189 to 195 atoms): 461 to 1,386 s each on 32 vCPUs (AMD EPYC, Intel Xeon).", "LDA single point with optical matrix elements, in VASP, 6 runs (189 to 195 atoms): 503 to 3,221 s each on 32 vCPUs (AMD EPYC, Intel Xeon)."]}